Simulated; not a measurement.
{"fragment": "Hacac", "formula": "C5H8O2", "abbreviations": {"Hacac": "acetylacetone (enol), C5H8O2"}, "face": "Mo(110)", "about": "Part of a network of reactions for the thermal atomic layer deposition of Mo on itself. The slab was cut from the crystal at rev-vdW-DF2's lattice (a = 3.149 Å), and is 6.7 Å thick, with its lowest 50% of atoms held. In rev-vdW-DF2's tests of this slab with Cl, CO and an adatom, a finer k-mesh than the energies' moved an energy of adsorption by up to 0.03 eV (1.5%), a wider cell (where the site was the same) by 0.02 eV (0.8%), and more held layers by 0.02 eV (0.9%), where the percentages are of those energies' mean size. ", "method": "Plane-wave PAW DFT. rev-vdW-DF2 made the structures and vibrations, from starts that learned potentials proposed, and r²SCAN+rVV10, optB88-vdW and RPBE are single points on those structures. optB88-vdW is close kin to rev-vdW-DF2, so their agreement shows little, and RPBE has no dispersion, so it binds large fragments too weakly. A star marks what is adsorbed. Each fragment is alone in its cell on a clean face, where a film that grows is crowded and rough. Energies are electronic, with no zero-point energy unless they say so. The slab is Mo64, with its lowest 32 atoms held, in a cell of 1.12 nm² by 25 Å, with a dipole correction. Its k-mesh is 2×2 shifted for structures and 3×3 for energies, which are extrapolated from a Gaussian smearing of 0.2 eV. Each energy had a search for lower electronic states. rev-vdW-DF2's also tested for a magnet, and the other methods have spin only where it found one. Free molecules and solids were relaxed in rev-vdW-DF2 too, in cells and meshes of their own, and each method has one cutoff for them and the slab. Atoms count as bonded within 1.22 times the sum of their covalent radii plus 0.1 Å, and hollows of different stacking aren't told apart. Wavenumbers are with the slab held still, so by the reduced mass the stretch of a bond to one of its atoms is too low, by up to about half where that atom is much the lighter.", "search": "The learned potential PET-MAD relaxed 112 starts, which were made by docking it at random sites. It then tried 96 changes to the lowest. Another learned potential relaxed 144 more starts. DFT relaxed 5 of the proposed structures.", "known_errors": ["Against 9 binding energies of H, O and small molecules on Ru, Rh and Ir, derived from measurements, the mean absolute error was 0.33 eV (29% of the mean size) in rev-vdW-DF2, 0.49 (43%) in r²SCAN+rVV10, 0.33 (29%) in optB88-vdW and 0.29 (25%) in RPBE. In rev-vdW-DF2, all of them were too strong. RPBE's error is mostly that of NH₃ and two alkanes, which it binds too weakly or not at all. In rev-vdW-DF2, 7 differences between them of over 0.2 eV (0.61 on average) were 25% off, and 100% had the right sign. So rev-vdW-DF2 missed our pass mark (0.2 eV and 25%, with differences under 50% off and 85% right in sign). Trends between faces are barely tested. No measured case had a halogen, a precursor or a large ligand, or was on Mo or a compound.", "A random 75 early fragments were searched again, about three times as hard and from another seed. In rev-vdW-DF2 that found a state over 0.1 eV lower (3% of a mean formation energy) in 6 of them, by at most 0.8 eV. The larger ones among them had had about 50 to 65 starts on PET-MAD, where later ones have 112."], "adsorption_energy_eV": {"reaction": "Hacac(g) → Hacac*", "rev-vdW-DF2": -2.56, "r²SCAN+rVV10": -2.93, "optB88-vdW": -2.45, "RPBE": -0.62, "range": "2.31 eV, 108% of their mean size (0.48 eV without RPBE)", "signs": "agree"}, "formation_energy_eV": {"reaction": "5 CH4(g) + 2 H2O(g) → Hacac* + 8 H2(g)", "rev-vdW-DF2": 2.74, "r²SCAN+rVV10": 3.09, "optB88-vdW": 2.78, "RPBE": 5.49, "range": "2.75 eV, 78% of their mean size (0.35 eV without RPBE)", "signs": "agree"}, "desorption": {"about": "Whole, by detailed balance with an ideal gas, assuming that every collision sticks with no barrier, on 15 sites a nm². It may react sooner. The adsorbate's atoms vibrate harmonically on a rigid slab, with imaginary modes and those under 50 cm⁻¹ raised to that, which understates the entropy of what is loosely bound.", "°C": [200, 300, 400], "rev-vdW-DF2_zero_point_change_on_adsorbing_eV": -0.07, "free_energy_of_adsorption_at_10_Pa_eV": {"rev-vdW-DF2": [-1.08, -0.76, -0.44], "r²SCAN+rVV10": [-1.46, -1.13, -0.82], "optB88-vdW": [-0.98, -0.65, -0.34]}, "log10_rate_constant_per_s": {"rev-vdW-DF2": [-7.6, -2.8, 0.5], "r²SCAN+rVV10": [-11.6, -6.1, -2.3], "optB88-vdW": [-6.5, -1.9, 1.3], "range": [5.1, 4.2, 3.6]}, "unbound_at_this_structure_or_too_weakly_bound_for_a_rate_in": ["RPBE"]}, "in_rev-vdW-DF2": {"bonded": "H to 1 Mo (×2); C to 2 Mo (×2); O to 1 Mo (×2); C to 1 Mo (×2)", "bonds_to_the_slab_Å": {"H3–Mo(s)": [2.12], "C5–Mo(s)": [2.46, 2.65], "O6–Mo(s)": [2.04], "C7–Mo(s)": [2.23], "C9–Mo(s)": [2.4, 2.57], "C10–Mo(s)": [2.56], "H12–Mo(s)": [2.04], "O14–Mo(s)": [2.22]}, "own_bonds_Å": {"C1–C5": 1.5, "C5–O6": 1.38, "C5–C7": 1.44, "C7–C9": 1.47, "C9–C10": 1.5, "C10–H12": 1.16, "C9–O14": 1.46}, "bader_charge_e": -1.18, "bader_charges_e": {"C1": -0.03, "C5": 0.35, "O6": -1.09, "C7": -0.18, "C9": 0.15, "C10": -0.04, "O14": -1.08}, "work_function_eV": {"clean": 4.84, "with_it": 3.97}, "d_band_centre_of_the_bonded_atoms_when_clean_eV": -0.21, "largest_move_of_a_slab_atom_Å": 0.14, "wavenumbers_cm-1": "95 124 132 197 217 236 251 256 293 308 358 373 429 451 494 558 614 682 752 826 893 912 952 998 1037 1044 1129 1145 1218 1294 1314 1360 1372 1381 1411 1491 1523 2295 2482 2817 2937 2963 3033 3037 3069", "poses_and_their_eV_above_it_on_the_structures_mesh": [["H to 1 Mo (×2); C to 2 Mo (×2); O to 1 Mo (×2); C to 1 Mo (×2)", 0.0], ["C to 1 Mo (×2); O to 2 Mo (×2); C to 2 Mo", 0.1], ["C to 1 Mo (×2); O to 2 Mo (×2); C to 2 Mo", 0.15]], "structure_Å": "C1 0.00 0.00 2.72; H2 -0.10 1.05 3.02; H3 0.93 -0.10 2.06; H4 0.30 -0.61 3.59; C5 -1.27 -0.55 2.14; O6 -1.36 -1.93 2.14; C7 -2.48 0.20 2.31; H8 -2.44 1.14 2.86; C9 -3.80 -0.37 2.02; C10 -4.98 0.33 2.63; H11 -4.69 1.25 3.16; H12 -5.82 0.68 1.92; H13 -5.52 -0.36 3.30; O14 -3.90 -1.81 2.22; H15 -2.94 -2.11 2.41; Mo(s) 0.44 0.35 0.05; Mo(s) -1.32 -2.26 0.12; Mo(s) -2.28 0.39 0.10; Mo(s) -5.01 0.34 0.07; Mo(s) -4.12 -2.27 0.06"}, "run_times": ["a search for a fragment's poses with the learned potential PET-MAD (79 atoms): 488 s on 16 vCPUs (AMD EPYC).", "relaxations with a learned potential, and not DFT (79 atoms): 23 s on one shared H100.", "rev-vdW-DF2 relaxation of a slab, 6 runs (64 to 79 atoms): 29 to 603 s each on 16 vCPUs (AMD EPYC, Intel Xeon).", "rev-vdW-DF2 single point on a slab, with a search for lower electronic states, 4 runs (64 to 79 atoms): 20 to 543 s each on 16 vCPUs (AMD EPYC, Intel Xeon).", "r²SCAN+rVV10 single point on a slab, with a search for lower electronic states, 2 runs (64 to 79 atoms): 165 to 166 s each on 16 vCPUs (AMD EPYC).", "optB88-vdW single point on a slab, with a search for lower electronic states, 2 runs (64 to 79 atoms): 41 to 63 s each on 16 vCPUs (AMD EPYC).", "RPBE single point on a slab, with a search for lower electronic states, 2 runs (64 to 79 atoms): 45 to 50 s each on 16 vCPUs (AMD EPYC).", "rev-vdW-DF2 force constants of an adsorbate by finite differences in the DFT code, 3 runs (79 atoms): 431 to 1,011 s each on 16 vCPUs (AMD EPYC, Intel Xeon)."]}